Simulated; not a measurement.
{"material": "amorphous Ca₀.₇Si₀.₃O₁.₁₁N₀.₁₂ on InP", "family": "amorphous insulators on silicon, germanium and other cubic channels", "design": {"channel": "InP", "host": "Ca", "guest": "Si", "share": 0.3, "nitrogen": 0.1}, "what": "one periodic stack of amorphous Ca₀.₇Si₀.₃O₁.₁₁N₀.₁₂ and InP(001), with two interfaces", "formula": "Ca49In48N10O88P40Si21", "method": "A stack is periodic, with two abrupt interfaces on InP(001), and has no native oxide, interlayer, hydrogen or fixed charge. Both of the channel's faces end in In. The insulator has just enough extra anions to take the electrons of the faces' cut bonds. The insulator was melted and quenched between the faces by the learned potential PET-MAD, with every mass set to 25 u, under restraints that keep the channel whole, its back bonds free of anions, the anions apart and the film unpolarised. Then r²SCAN relaxed it for up to about eight steps at one k-point, with the channel's inner planes held, and lined up the two sides by the potentials at their atoms. The insulator's edges are medians over 6 cells of the glass alone, which PET-MAD quenched and r²SCAN relaxed. They are from PBE0 with 1/ε∞ of exact exchange, in one snapshot of PET-MAD's zero-point and 300 K vibrations. The channel's edges are HSE06's at r²SCAN's lattice, with the valence edge raised as spin–orbit coupling raises r²SCAN's. The code is our DFT code, but for the channel's lattice and spin–orbit shift and the glass's ε∞, which are VASP's.", "check_against_measurements": {"summary": "This method failed its check, against internal photoemission from one group on 12 channels and photoemission from seven groups on silicon. Between channels, a change in the insulator's conduction edge over the channel's valence edge was 0.68 eV off (root mean square), where 0.5 was allowed and predicting no change gives 0.70. A change of insulator was 0.69 eV off for electrons, against 0.64, and 0.87 for holes, against 0.92. Without silica, both were about twice as far off as predicting no change. Against internal photoemission, the conduction edges of insulators other than silica lay 0.5 eV too low on silicon, on average, and 0.5 eV too high on germanium. Barriers for holes were 0.7 eV too high on average, and Al₂O₃'s and HfO₂'s on silicon 0.9 to 2.3 eV too high. Nine of the alloy channels weren't compared, SiGe among them. The channel's gap, which the barrier for electrons subtracts, is unchecked, as are the density, the permittivity and the bonds.", "properties": {}}, "caveats": ["The potential feels no long-range field, and it sets where the ions near the interface end up, and so the interface's dipole. Melting eight pairs again in r²SCAN moved their mean barriers by up to 0.7 eV, and the standard errors leave that out.", "A stack has a gap if r²SCAN gives it over 0.3 eV at its one k-point. The others are averaged in, and the mean is unsound if they are the majority.", "By our own rule, a cell is partly crystallised if its cations' strongest Bragg peak is over half a perfect crystal's. Glassy ones have 0.15 to 0.4 of it, and some lie between.", "The hybrid's gaps of these glasses can miss those of real films by about 2 eV either way. Silica's is 9.9 eV against a measured 8.9 (Afanas'ev and Stesmans, 2000)."], "this_stack": {"electron_barrier_ev": 2.76, "hole_barrier_ev": 0.965, "r2scan_gap_at_one_k_point_ev": 1.364}, "mean_of_all_stacks": {"electron_barrier_ev": 2.645, "hole_barrier_ev": 1.084, "percent_with_a_gap": 90.0}, "partly_crystallised": false, "strongest_bragg_peak_of_the_cations": 0.15, "mean_atom_of_the_channel_faces": {"bonds_to_insulator_anions": 2.125, "bonds_to_insulator_cations": 0.062, "bonds_along_the_face": 0.125, "share_with_under_four_bonds": 0.062}, "largest_force_left_ev_angstrom": 0.055, "quench_ps": 13.8, "structure_from_learned_potential": {"lattice_angstrom": [[11.81, 0.0, 0.0], [0.0, 11.81, 0.0], [0.0, 0.0, 35.059]], "sites_fractional": [["In", 0.9922, 0.972, 0.4274], ["In", 0.2835, 0.2826, 0.4245], ["In", 0.9686, 0.4949, 0.4292], ["In", 0.2409, 0.7356, 0.4308], ["In", 0.4798, 0.9729, 0.4195], ["In", 0.7627, 0.2631, 0.4153], ["In", 0.4948, 0.5134, 0.4188], ["In", 0.7413, 0.7448, 0.4205], ["P", 0.1223, 0.3749, 0.3836], ["P", 0.3746, 0.1255, 0.3832], ["P", 0.1314, 0.8722, 0.3831], ["P", 0.3586, 0.6244, 0.3778], ["P", 0.6219, 0.3817, 0.3781], ["P", 0.8876, 0.1192, 0.3815], ["P", 0.6264, 0.8771, 0.3783], ["P", 0.8726, 0.6218, 0.3789], ["In", 0.0059, 0.2501, 0.3381], ["In", 0.2472, 0.9997, 0.3382], ["In", 0.0027, 0.7511, 0.3385], ["In", 0.2419, 0.4937, 0.3368], ["In", 0.5011, 0.2494, 0.3374], ["In", 0.7552, 0.0051, 0.3374], ["In", 0.4946, 0.7462, 0.3374], ["In", 0.7499, 0.5006, 0.3358], ["P", 0.125, 0.125, 0.2947], ["P", 0.375, 0.375, 0.2947], ["P", 0.125, 0.625, 0.2947], ["P", 0.375, 0.875, 0.2947], ["P", 0.625, 0.125, 0.2947], ["P", 0.875, 0.375, 0.2947], ["P", 0.625, 0.625, 0.2947], ["P", 0.875, 0.875, 0.2947], ["In", 0.0, 0.0, 0.2526], ["In", 0.25, 0.25, 0.2526], ["In", 0.0, 0.5, 0.2526], ["In", 0.25, 0.75, 0.2526], ["In", 0.5, 0.0, 0.2526], ["In", 0.75, 0.25, 0.2526], ["In", 0.5, 0.5, 0.2526], ["In", 0.75, 0.75, 0.2526], ["P", 0.125, 0.375, 0.2105], ["P", 0.375, 0.125, 0.2105], ["P", 0.125, 0.875, 0.2105], ["P", 0.375, 0.625, 0.2105], ["P", 0.625, 0.375, 0.2105], ["P", 0.875, 0.125, 0.2105], ["P", 0.625, 0.875, 0.2105], ["P", 0.875, 0.625, 0.2105], ["In", 0.0, 0.25, 0.1684], ["In", 0.25, 0.0, 0.1684], ["In", 0.0, 0.75, 0.1684], ["In", 0.25, 0.5, 0.1684], ["In", 0.5, 0.25, 0.1684], ["In", 0.75, 0.0, 0.1684], ["In", 0.5, 0.75, 0.1684], ["In", 0.75, 0.5, 0.1684], ["P", 0.125, 0.125, 0.1263], ["P", 0.375, 0.375, 0.1263], ["P", 0.125, 0.625, 0.1263], ["P", 0.375, 0.875, 0.1263], ["P", 0.625, 0.125, 0.1263], ["P", 0.875, 0.375, 0.1263], ["P", 0.625, 0.625, 0.1263], ["P", 0.875, 0.875, 0.1263], ["In", 0.0063, 0.9945, 0.0854], ["In", 0.2521, 0.2468, 0.0835], ["In", 0.0009, 0.5018, 0.083], ["In", 0.2603, 0.7423, 0.0857], ["In", 0.5026, 0.9992, 0.0829], ["In", 0.744, 0.2535, 0.0844], ["In", 0.5041, 0.5011, 0.0838], ["In", 0.753, 0.7479, 0.0825], ["P", 0.1199, 0.3644, 0.0412], ["P", 0.3885, 0.1368, 0.0405], ["P", 0.1468, 0.8788, 0.046], ["P", 0.3919, 0.6342, 0.0402], ["P", 0.6374, 0.3918, 0.0399], ["P", 0.87, 0.114, 0.0461], ["P", 0.6151, 0.8586, 0.0392], ["P", 0.8995, 0.6478, 0.0384], ["In", 0.9515, 0.2606, 0.0043], ["In", 0.2916, 0.9775, 0.0042], ["In", 0.0652, 0.7504, 0.9962], ["In", 0.2544, 0.5055, 0.0088], ["In", 0.491, 0.2928, 0.9985], ["In", 0.7348, 0.9986, 0.0057], ["In", 0.4773, 0.7734, 0.9863], ["In", 0.7976, 0.5006, 0.0009], ["O", 0.9106, 0.7789, 0.8307], ["O", 0.9589, 0.3222, 0.6382], ["O", 0.6859, 0.6309, 0.5417], ["Ca", 0.9721, 0.2907, 0.5691], ["O", 0.3334, 0.9426, 0.5161], ["N", 0.7962, 0.4034, 0.8591], ["N", 0.372, 0.8899, 0.9597], ["O", 0.3324, 0.4017, 0.8525], ["Si", 0.8533, 0.063, 0.9255], ["Ca", 0.7213, 0.9987, 0.4733], ["O", 0.0928, 0.4604, 0.4699], ["Ca", 0.7332, 0.2355, 0.822], ["Si", 0.9614, 0.7135, 0.7922], ["O", 0.7572, 0.1663, 0.9238], ["O", 0.5065, 0.3299, 0.6072], ["Ca", 0.8447, 0.025, 0.6309], ["O", 0.0247, 0.3547, 0.7758], ["O", 0.3352, 0.8236, 0.6098], ["Si", 0.6251, 0.1561, 0.941], ["Si", 0.4823, 0.762, 0.7869], ["O", 0.0351, 0.8906, 0.9579], ["Ca", 0.0167, 0.5579, 0.5175], ["N", 0.0945, 0.7379, 0.7769], ["O", 0.5243, 0.3086, 0.7086], ["Si", 0.653, 0.9463, 0.5667], ["O", 0.2732, 0.4221, 0.75], ["Ca", 0.6874, 0.2086, 0.7183], ["Si", 0.8188, 0.34, 0.5011], ["Si", 0.679, 0.479, 0.8456], ["Ca", 0.5572, 0.4289, 0.6606], ["O", 0.6227, 0.1249, 0.9854], ["Ca", 0.5106, 0.8833, 0.6357], ["O", 0.4325, 0.5507, 0.684], ["Ca", 0.037, 0.2559, 0.4683], ["Si", 0.4692, 0.7177, 0.4695], ["Ca", 0.992, 0.3685, 0.8397], ["O", 0.8408, 0.6567, 0.6614], ["O", 0.7733, 0.2018, 0.6602], ["O", 0.408, 0.8212, 0.4432], ["O", 0.6448, 0.9387, 0.8602], ["O", 0.6451, 0.0381, 0.7351], ["O", 0.1338, 0.6051, 0.6995], ["O", 0.1628, 0.1766, 0.5743], ["Ca", 0.7451, 0.8828, 0.7345], ["O", 0.5491, 0.0717, 0.9152], ["Ca", 0.9462, 0.9743, 0.5303], ["Si", 0.236, 0.3211, 0.8711], ["Ca", 0.2603, 0.4683, 0.685], ["O", 0.9503, 0.773, 0.5227], ["O", 0.4148, 0.3822, 0.4517], ["O", 0.1607, 0.6185, 0.9748], ["O", 0.5737, 0.2843, 0.938], ["O", 0.3047, 0.2337, 0.9001], ["O", 0.0146, 0.1601, 0.7416], ["O", 0.6858, 0.5526, 0.7108], ["Ca", 0.4722, 0.9687, 0.7251], ["O", 0.7149, 0.5884, 0.8206], ["O", 0.5237, 0.9981, 0.4775], ["Ca", 0.7255, 0.5479, 0.4862], ["O", 0.0434, 0.0539, 0.4773], ["O", 0.8925, 0.2289, 0.5121], ["O", 0.1797, 0.0837, 0.9693], ["Si", 0.7935, 0.5332, 0.6823], ["Ca", 0.245, 0.8096, 0.5546], ["Ca", 0.3379, 0.0178, 0.808], ["Si", 0.151, 0.5323, 0.5796], ["O", 0.6651, 0.0102, 0.6072], ["N", 0.8472, 0.375, 0.4536], ["O", 0.1398, 0.4127, 0.5542], ["O", 0.2995, 0.108, 0.7517], ["Ca", 0.756, 0.3734, 0.9234], ["Ca", 0.7012, 0.7821, 0.83], ["O", 0.1229, 0.9612, 0.5627], ["O", 0.23, 0.2417, 0.4788], ["O", 0.4335, 0.6405, 0.7699], ["Ca", 0.5755, 0.1658, 0.6271], ["O", 0.4159, 0.8173, 0.6905], ["O", 0.6672, 0.8005, 0.6711], ["O", 0.3559, 0.635, 0.4721], ["O", 0.016, 0.5773, 0.5867], ["Ca", 0.4577, 0.4543, 0.746], ["Ca", 0.8863, 0.6036, 0.8631], ["O", 0.8644, 0.7294, 0.7585], ["N", 0.7573, 0.4422, 0.6472], ["O", 0.606, 0.5284, 0.8855], ["O", 0.4949, 0.6261, 0.578], ["Ca", 0.3713, 0.1987, 0.6981], ["O", 0.1382, 0.0056, 0.9026], ["Si", 0.9424, 0.2434, 0.7702], ["Ca", 0.4019, 0.5733, 0.8354], ["Ca", 0.2726, 0.3181, 0.6041], ["Si", 0.5548, 0.0341, 0.8684], ["Si", 0.9518, 0.7573, 0.476], ["O", 0.8704, 0.8761, 0.6847], ["O", 0.0289, 0.6887, 0.8925], ["Si", 0.4672, 0.9256, 0.5133], ["O", 0.6008, 0.7929, 0.7654], ["O", 0.5297, 0.9903, 0.5497], ["O", 0.5822, 0.4015, 0.8248], ["Ca", 0.2638, 0.9317, 0.6565], ["O", 0.7517, 0.9607, 0.536], ["N", 0.5065, 0.7808, 0.5134], ["O", 0.9591, 0.5717, 0.8041], ["Ca", 0.1981, 0.2832, 0.9526], ["O", 0.4446, 0.0558, 0.6627], ["Ca", 0.4868, 0.3096, 0.8758], ["Si", 0.5726, 0.7059, 0.5522], ["O", 0.2915, 0.686, 0.8704], ["O", 0.343, 0.3753, 0.9788], ["Ca", 0.8561, 0.6937, 0.5726], ["Ca", 0.5469, 0.6896, 0.7073], ["O", 0.1611, 0.8777, 0.7063], ["Si", 0.0827, 0.014, 0.9444], ["O", 0.4236, 0.9853, 0.8651], ["O", 0.203, 0.6186, 0.547], ["Ca", 0.2026, 0.2658, 0.7734], ["O", 0.8332, 0.8306, 0.6144], ["Ca", 0.4346, 0.7983, 0.89], ["Ca", 0.0669, 0.2028, 0.6743], ["N", 0.8669, 0.8572, 0.453], ["Ca", 0.2716, 0.7434, 0.7313], ["Si", 0.6534, 0.6266, 0.9178], ["Ca", 0.0965, 0.5271, 0.7563], ["Ca", 0.3649, 0.6424, 0.6245], ["Ca", 0.8055, 0.5308, 0.7647], ["Si", 0.7981, 0.7914, 0.6568], ["O", 0.9292, 0.1939, 0.8145], ["O", 0.9049, 0.5026, 0.7077], ["O", 0.1612, 0.974, 0.8168], ["O", 0.6637, 0.1555, 0.447], ["O", 0.7462, 0.7044, 0.8956], ["Ca", 0.125, 0.9884, 0.7539], ["O", 0.1631, 0.2517, 0.8392], ["O", 0.6779, 0.3467, 0.508], ["O", 0.8118, 0.2814, 0.761], ["Ca", 0.6573, 0.4183, 0.5723], ["N", 0.2176, 0.5079, 0.6208], ["O", 0.9587, 0.0903, 0.5849], ["O", 0.0869, 0.7448, 0.4642], ["Ca", 0.0494, 0.08, 0.8505], ["O", 0.8933, 0.0162, 0.8853], ["O", 0.7818, 0.2878, 0.592], ["N", 0.5865, 0.6479, 0.4502], ["O", 0.2311, 0.2833, 0.6676], ["O", 0.1135, 0.0502, 0.637], ["Ca", 0.5396, 0.246, 0.4786], ["O", 0.8608, 0.4455, 0.5288], ["O", 0.6215, 0.8136, 0.5784], ["O", 0.7986, 0.9633, 0.9514], ["Ca", 0.0235, 0.52, 0.6505], ["Ca", 0.2067, 0.0823, 0.5138], ["O", 0.7116, 0.5492, 0.9504], ["O", 0.9732, 0.1089, 0.9468], ["Ca", 0.1733, 0.5931, 0.9105], ["Si", 0.0947, 0.0669, 0.5915], ["O", 0.5054, 0.7414, 0.8321], ["O", 0.5695, 0.1552, 0.8468], ["N", 0.8865, 0.379, 0.9703], ["Ca", 0.9036, 0.8274, 0.9047], ["O", 0.5456, 0.6986, 0.9341], ["Ca", 0.0145, 0.7557, 0.7097], ["Si", 0.8181, 0.3147, 0.6357], ["O", 0.3891, 0.8599, 0.7771], ["Ca", 0.1438, 0.7918, 0.8412], ["Ca", 0.2617, 0.469, 0.4975], ["O", 0.1448, 0.3926, 0.8972], ["Ca", 0.3271, 0.0436, 0.9169], ["O", 0.8927, 0.6306, 0.4697]]}, "structure_after_r2scan": {"lattice_angstrom": [[11.81, 0.0, 0.0], [0.0, 11.81, 0.0], [0.0, 0.0, 35.059]], "sites_fractional": [["In", 0.9877, 0.9706, 0.4283], ["In", 0.2774, 0.2823, 0.4249], ["In", 0.9644, 0.4916, 0.4292], ["In", 0.2395, 0.7358, 0.4305], ["In", 0.4814, 0.9746, 0.42], ["In", 0.7582, 0.2589, 0.4153], ["In", 0.4905, 0.5126, 0.4189], ["In", 0.7385, 0.7441, 0.4216], ["P", 0.1191, 0.375, 0.3833], ["P", 0.3723, 0.1253, 0.3834], ["P", 0.1298, 0.873, 0.3836], ["P", 0.3548, 0.6237, 0.3775], ["P", 0.6199, 0.3817, 0.3781], ["P", 0.8858, 0.1175, 0.3813], ["P", 0.6244, 0.8757, 0.3782], ["P", 0.8703, 0.622, 0.3793], ["In", 0.0045, 0.2485, 0.3383], ["In", 0.2463, 0.9993, 0.3387], ["In", 0.0021, 0.7506, 0.3392], ["In", 0.2402, 0.4915, 0.3367], ["In", 0.4995, 0.2479, 0.338], ["In", 0.7534, 0.0034, 0.3377], ["In", 0.4933, 0.745, 0.3379], ["In", 0.7492, 0.5, 0.3361], ["P", 0.125, 0.125, 0.2947], ["P", 0.375, 0.375, 0.2947], ["P", 0.125, 0.625, 0.2947], ["P", 0.375, 0.875, 0.2947], ["P", 0.625, 0.125, 0.2947], ["P", 0.875, 0.375, 0.2947], ["P", 0.625, 0.625, 0.2947], ["P", 0.875, 0.875, 0.2947], ["In", 0.0, 0.0, 0.2526], ["In", 0.25, 0.25, 0.2526], ["In", 0.0, 0.5, 0.2526], ["In", 0.25, 0.75, 0.2526], ["In", 0.5, 0.0, 0.2526], ["In", 0.75, 0.25, 0.2526], ["In", 0.5, 0.5, 0.2526], ["In", 0.75, 0.75, 0.2526], ["P", 0.125, 0.375, 0.2105], ["P", 0.375, 0.125, 0.2105], ["P", 0.125, 0.875, 0.2105], ["P", 0.375, 0.625, 0.2105], ["P", 0.625, 0.375, 0.2105], ["P", 0.875, 0.125, 0.2105], ["P", 0.625, 0.875, 0.2105], ["P", 0.875, 0.625, 0.2105], ["In", 0.0, 0.25, 0.1684], ["In", 0.25, 0.0, 0.1684], ["In", 0.0, 0.75, 0.1684], ["In", 0.25, 0.5, 0.1684], ["In", 0.5, 0.25, 0.1684], ["In", 0.75, 0.0, 0.1684], ["In", 0.5, 0.75, 0.1684], ["In", 0.75, 0.5, 0.1684], ["P", 0.125, 0.125, 0.1263], ["P", 0.375, 0.375, 0.1263], ["P", 0.125, 0.625, 0.1263], ["P", 0.375, 0.875, 0.1263], ["P", 0.625, 0.125, 0.1263], ["P", 0.875, 0.375, 0.1263], ["P", 0.625, 0.625, 0.1263], ["P", 0.875, 0.875, 0.1263], ["In", 0.0041, 0.9966, 0.0852], ["In", 0.2484, 0.2491, 0.0829], ["In", 0.9987, 0.5032, 0.0823], ["In", 0.2583, 0.7436, 0.0854], ["In", 0.5005, 0.0007, 0.0827], ["In", 0.7423, 0.2547, 0.0839], ["In", 0.5031, 0.5015, 0.0836], ["In", 0.7513, 0.7487, 0.0821], ["P", 0.1131, 0.3639, 0.0398], ["P", 0.3852, 0.1381, 0.0399], ["P", 0.1418, 0.8783, 0.0457], ["P", 0.3882, 0.634, 0.0396], ["P", 0.6342, 0.3918, 0.0387], ["P", 0.8661, 0.1142, 0.0449], ["P", 0.6089, 0.8568, 0.0387], ["P", 0.8952, 0.6478, 0.0369], ["In", 0.9398, 0.2622, 0.0018], ["In", 0.2842, 0.9795, 0.004], ["In", 0.0601, 0.7505, 0.9956], ["In", 0.2493, 0.5056, 0.0083], ["In", 0.4854, 0.2931, 0.9975], ["In", 0.7268, 0.9997, 0.0058], ["In", 0.4668, 0.7745, 0.9857], ["In", 0.7914, 0.5013, 0.9984], ["O", 0.894, 0.7738, 0.8295], ["O", 0.9405, 0.3136, 0.6384], ["O", 0.6881, 0.6381, 0.5399], ["Ca", 0.9572, 0.2868, 0.5698], ["O", 0.3268, 0.9364, 0.5155], ["N", 0.7667, 0.3934, 0.8548], ["N", 0.3615, 0.8908, 0.9588], ["O", 0.3118, 0.4037, 0.8524], ["Si", 0.8442, 0.0619, 0.9252], ["Ca", 0.718, 0.001, 0.476], ["O", 0.0899, 0.4589, 0.4695], ["Ca", 0.7224, 0.2162, 0.8224], ["Si", 0.9448, 0.7073, 0.7913], ["O", 0.7486, 0.1655, 0.9226], ["O", 0.4879, 0.3292, 0.6102], ["Ca", 0.8313, 0.0229, 0.632], ["O", 0.0083, 0.3502, 0.7749], ["O", 0.3297, 0.8134, 0.6095], ["Si", 0.6165, 0.1534, 0.9397], ["Si", 0.4648, 0.7596, 0.7876], ["O", 0.0272, 0.8914, 0.9576], ["Ca", 0.01, 0.5529, 0.518], ["N", 0.0777, 0.7335, 0.7764], ["O", 0.5084, 0.3068, 0.7142], ["Si", 0.6424, 0.9385, 0.5685], ["O", 0.2621, 0.4192, 0.7526], ["Ca", 0.671, 0.2018, 0.719], ["Si", 0.8103, 0.3359, 0.5007], ["Si", 0.6551, 0.4791, 0.8425], ["Ca", 0.5472, 0.4234, 0.6654], ["O", 0.6149, 0.1238, 0.9842], ["Ca", 0.4989, 0.8792, 0.6379], ["O", 0.4225, 0.5538, 0.6784], ["Ca", 0.0315, 0.2542, 0.471], ["Si", 0.4668, 0.7167, 0.4687], ["Ca", 0.9723, 0.3666, 0.8382], ["O", 0.8296, 0.6544, 0.6606], ["O", 0.7467, 0.2029, 0.6591], ["O", 0.407, 0.82, 0.442], ["O", 0.6389, 0.9555, 0.8529], ["O", 0.6326, 0.0312, 0.7349], ["O", 0.1224, 0.5991, 0.7004], ["O", 0.1527, 0.1748, 0.5743], ["Ca", 0.7291, 0.8749, 0.7341], ["O", 0.5439, 0.0664, 0.914], ["Ca", 0.9392, 0.9678, 0.5321], ["Si", 0.2183, 0.3204, 0.8712], ["Ca", 0.2562, 0.4681, 0.6865], ["O", 0.9502, 0.7682, 0.5229], ["O", 0.4091, 0.3812, 0.451], ["O", 0.1552, 0.6184, 0.9742], ["O", 0.5624, 0.2807, 0.9365], ["O", 0.2914, 0.2348, 0.8996], ["O", 0.0006, 0.1543, 0.7413], ["O", 0.6726, 0.5489, 0.7096], ["Ca", 0.4581, 0.9657, 0.7272], ["O", 0.6998, 0.5886, 0.8193], ["O", 0.5192, 0.9962, 0.4783], ["Ca", 0.7217, 0.5449, 0.4865], ["O", 0.0369, 0.0516, 0.4786], ["O", 0.8783, 0.2212, 0.5119], ["O", 0.1701, 0.0852, 0.9696], ["Si", 0.7805, 0.5311, 0.6808], ["Ca", 0.2352, 0.8062, 0.5552], ["Ca", 0.3217, 0.0144, 0.8091], ["Si", 0.1417, 0.5255, 0.5801], ["O", 0.6525, 0.0041, 0.6086], ["N", 0.8453, 0.369, 0.4533], ["O", 0.1263, 0.4105, 0.5528], ["O", 0.2847, 0.1033, 0.7525], ["Ca", 0.7394, 0.3728, 0.9211], ["Ca", 0.6835, 0.7836, 0.8297], ["O", 0.1158, 0.959, 0.5635], ["O", 0.2265, 0.2373, 0.4787], ["O", 0.416, 0.6383, 0.7703], ["Ca", 0.5608, 0.1614, 0.6266], ["O", 0.4026, 0.8185, 0.6922], ["O", 0.6549, 0.795, 0.6714], ["O", 0.354, 0.6329, 0.4708], ["O", 0.0081, 0.5736, 0.587], ["Ca", 0.4493, 0.439, 0.7568], ["Ca", 0.8649, 0.6035, 0.8618], ["O", 0.849, 0.7202, 0.7573], ["N", 0.7427, 0.4429, 0.6449], ["O", 0.5899, 0.5272, 0.8844], ["O", 0.4954, 0.6067, 0.5722], ["Ca", 0.3586, 0.195, 0.6997], ["O", 0.1308, 0.008, 0.9027], ["Si", 0.9278, 0.2374, 0.7697], ["Ca", 0.3808, 0.5739, 0.8354], ["Ca", 0.2649, 0.3123, 0.6069], ["Si", 0.5415, 0.0374, 0.8666], ["Si", 0.9491, 0.7544, 0.4762], ["O", 0.8575, 0.8734, 0.6847], ["O", 0.005, 0.6859, 0.8938], ["Si", 0.4611, 0.9219, 0.5135], ["O", 0.583, 0.7905, 0.766], ["O", 0.5215, 0.9855, 0.5503], ["O", 0.5457, 0.4205, 0.8211], ["Ca", 0.2534, 0.9222, 0.6568], ["O", 0.7429, 0.952, 0.5381], ["N", 0.5033, 0.7784, 0.5125], ["O", 0.9436, 0.5657, 0.8042], ["Ca", 0.1891, 0.2852, 0.9531], ["O", 0.4329, 0.0548, 0.6633], ["Ca", 0.4701, 0.3173, 0.8754], ["Si", 0.569, 0.7016, 0.5506], ["O", 0.2679, 0.6863, 0.8702], ["O", 0.3377, 0.3758, 0.9777], ["Ca", 0.8515, 0.6899, 0.5739], ["Ca", 0.5296, 0.6836, 0.7077], ["O", 0.1466, 0.8725, 0.7059], ["Si", 0.0742, 0.015, 0.9444], ["O", 0.413, 0.9819, 0.8653], ["O", 0.2002, 0.6132, 0.5488], ["Ca", 0.1862, 0.2617, 0.7734], ["O", 0.8197, 0.8295, 0.6143], ["Ca", 0.4093, 0.7952, 0.891], ["Ca", 0.0551, 0.199, 0.675], ["N", 0.8631, 0.8557, 0.4539], ["Ca", 0.2567, 0.74, 0.7318], ["Si", 0.6361, 0.6252, 0.9166], ["Ca", 0.0863, 0.5237, 0.7572], ["Ca", 0.3602, 0.6266, 0.6188], ["Ca", 0.7915, 0.5232, 0.7635], ["Si", 0.7856, 0.7886, 0.6567], ["O", 0.9166, 0.1885, 0.8141], ["O", 0.8907, 0.4968, 0.7062], ["O", 0.1452, 0.9705, 0.8169], ["O", 0.6542, 0.1498, 0.445], ["O", 0.7256, 0.7069, 0.8944], ["Ca", 0.112, 0.983, 0.7538], ["O", 0.1458, 0.2512, 0.8392], ["O", 0.6696, 0.3472, 0.5059], ["O", 0.7965, 0.2724, 0.7609], ["Ca", 0.6358, 0.4216, 0.5752], ["N", 0.2067, 0.4982, 0.6212], ["O", 0.9498, 0.0857, 0.5861], ["O", 0.0826, 0.7436, 0.4625], ["Ca", 0.0381, 0.0791, 0.8509], ["O", 0.8841, 0.0123, 0.8853], ["O", 0.7649, 0.2874, 0.5907], ["N", 0.584, 0.647, 0.4493], ["O", 0.2183, 0.2821, 0.6702], ["O", 0.1092, 0.0485, 0.6376], ["Ca", 0.532, 0.2449, 0.4769], ["O", 0.8569, 0.4401, 0.5276], ["O", 0.6056, 0.8066, 0.5799], ["O", 0.7884, 0.9632, 0.9512], ["Ca", 0.015, 0.5127, 0.6512], ["Ca", 0.2016, 0.079, 0.5147], ["O", 0.7, 0.549, 0.9485], ["O", 0.9635, 0.1091, 0.9462], ["Ca", 0.1519, 0.5904, 0.9102], ["Si", 0.0867, 0.065, 0.5924], ["O", 0.4877, 0.7408, 0.8331], ["O", 0.5448, 0.1622, 0.8465], ["N", 0.8778, 0.3793, 0.9666], ["Ca", 0.8845, 0.825, 0.9067], ["O", 0.5272, 0.6943, 0.9334], ["Ca", 0.0006, 0.7503, 0.7096], ["Si", 0.7996, 0.313, 0.6349], ["O", 0.3714, 0.8574, 0.7779], ["Ca", 0.1208, 0.79, 0.841], ["Ca", 0.2568, 0.4698, 0.4987], ["O", 0.1273, 0.3894, 0.898], ["Ca", 0.3179, 0.0469, 0.9168], ["O", 0.8888, 0.6287, 0.4693]]}, "definitions": "The barrier for holes is the channel's valence edge less the insulator's, and that for electrons is the insulator's conduction edge less the channel's. By our own rule, the glass's valence edge passes over one filled level for every 20 anions, which in oxides usually puts it 0.2 to 0.7 eV under the highest, and with nitrogen can put it further. Its conduction edge passes over up to as many empty levels that are spread over fewer than ten atoms.", "run_times": ["r²SCAN and HSE06 on the channel's crystal in our DFT code (8 atoms): 28 s on 16 vCPUs (AMD EPYC).", "melt, quench and vibrations of the glass with PET-MAD, 6 runs (112 atoms): 1,668 to 2,996 s each on 4 vCPUs (AMD EPYC, Intel Xeon).", "r²SCAN relaxation of the glass in our DFT code, 6 runs (112 atoms): 234 to 1,024 s each on 16 vCPUs (AMD EPYC, Intel Xeon).", "levels of the glass in our DFT code, once with HSE06 and twice with dielectric-dependent PBE0, 6 runs (112 atoms): 234 to 1,181 s each on 16 vCPUs (AMD EPYC, Intel Xeon).", "melt and quench of the insulator on the channel with PET-MAD, 10 runs (256 atoms): 764 to 1,571 s each on 16 vCPUs (AMD EPYC, Intel Xeon).", "r²SCAN relaxation of the stack in our DFT code, 10 runs (256 atoms): 234 to 544 s each on 16 vCPUs (AMD EPYC, Intel Xeon)."]}